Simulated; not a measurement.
{"formula": "BaTaSe3", "space_group": "P6_3/mmc", "property": "Seebeck coefficient against doping and temperature", "of": {"carriers": "electrons"}, "method": {"name": "Boltzmann equation at a constant relaxation time, on HSE06's bands with spin–orbit coupling, as our own script fitted them to its levels and r²SCAN's", "program": "The DFT code and BoltzTraP2 26.3.1", "known_error": "In our tests on five undoped semimetals at 300 K, it had the wrong sign in two, and missed the measured coefficients by 8 to 79 μV/K, while it gave another, Fe₂VAl, a false gap of about 1 eV. In later tests with the DFT code on ScAs and WSi₂, whose bands overlap by over 1 eV, it had the right signs, and missed their small coefficients by up to 7 μV/K. Our only test on a doped crystal whose bands overlap by over 0.1 eV in r²SCAN was Cu₃SbSe₄, which is really a semiconductor, and there it missed measured coefficients by up to 370 μV/K."}, "notes": ["BoltzTraP2 interpolated the bands from 580 k-points that symmetry leaves distinct, and misses further points near the edges by about 5 meV.", "Each mass is that of one parabolic band with as many electrons and the same conductivity or Seebeck coefficient. Those are of the electrons alone, and count the undoped crystal's own among them.", "The values without an axis are for grains of all orientations side by side.", "While one sign of carrier conducts, the coefficient depends on how the relaxation time changes with energy, and not on its length. The second set of values has scattering in proportion to the density of states, which in doped crystals missed measurements by more, nearly always falling short, and sometimes had the wrong sign. Among undoped semimetals it had the measured sign in CoSi, NbP, NbAs, TaAs and ScAs, but on r²SCAN's bands not in Fe₂VAl.", "Doping only moves the Fermi level in the static crystal's bands, which is crude at 10²¹ per cm³. Phonon drag and polarons are left out, and whether the crystal can be so doped or so heated isn't calculated."], "caution": "Some of these results are doubtful; see the notes after them.", "values": {"seebeck_coefficient_microvolt_per_K": null}, "structure": {"cell": {"a": 7.178, "c": 5.85}, "sites": [["Ba", "2c", "1/3", "2/3", 0.25], ["Ta", "2a", 0, 0, 0], ["Se", "6h", 0.8265, 0.653, 0.25]], "relaxed_in": "r²SCAN+rVV10", "starting_structure": "a calculated one from the Materials Project"}, "ground_state": {"method": "r²SCAN+rVV10", "program": "dft", "energy_above_hull_meV_per_atom": 0, "magnetic_order": "none"}, "notes_on_the_results": {"notes": ["The fit to HSE06's levels misses by more than our check allows. So the figures are only a guide, and aren't counted as this crystal's values.", "The bands are r²SCAN's, corrected by a fit to HSE06's own levels at 60 k-points. Near the edges the fit misses a point that is left out of it by about 36 meV, on average.", "The bands have an overlap of 0.64 eV, against an overlap of 0.55 eV in r²SCAN with spin–orbit coupling. A narrow gap or an overlap can change much with the method, and these results with it. HSE06 was made self-consistent on a thin k-mesh, which can widen a narrow gap by about 0.05 eV.", "Within 0.3 eV of their bottom, the conduction bands have minima at A (one valley), at Γ (one valley, 0.10 eV higher) and at Γ (one valley, 0.23 eV higher). Near the conduction band's bottom the fit misses one of HSE06's own levels by 36 meV, so a valley there may be only the fit's, and the electrons' masses and coefficients may be well off. Valleys with a barrier of under 15 meV between them count as one.", "If the real crystal has a gap, even HSE06 may leave it too narrow or closed, since the structure was relaxed without one, which can move the bonds that set it.", "The undoped crystal's own electrons and holes change the coefficient by 10 μV/K or more up to 10²¹ per cm³ at 300 K, up to 10²¹ at 600 K and up to 10²¹ at 900 K, and the second set's often at heavier doping and lower temperature too. Those values, of which some even have their sign reversed, hang on the overlap, and on giving electrons and holes the same relaxation time.", "The undoped values hang on the overlap, and the coefficient above all on the assumption that electrons and holes have the same relaxation time.", "No doping that was calculated gives the coefficient the carriers' own sign, so they have no power factor."]}, "run_times": {"this_property": ["r²SCAN single point, 2 runs (10 atoms): 11 s (4×4×4 k-mesh) and 15 s (441 k-points) on 4 vCPUs (AMD EPYC).", "r²SCAN single point with band energies, 2 runs (10 atoms, 252 k-points): 13 s (bands at 92 k-points) and 20 s (bands at 249 k-points) on 16 vCPUs (AMD EPYC).", "r²SCAN single point with band energies (10 atoms, 252 k-points, bands at 17 k-points): 16 s on 4 vCPUs (AMD EPYC).", "r²SCAN+SOC single point with band energies, 13 runs (10 atoms, 252 k-points): from 15 s (bands at 6 k-points) to 51 s (bands at 80 k-points) on 16 vCPUs (AMD EPYC), summing to 7.3 min.", "Gaussian-process model of a hybrid's correction to the bands, 5 runs: 2 to 4 s each on 4 vCPUs (AMD EPYC), summing to 12 s.", "HSE06+SOC single point with band energies, 5 runs (10 atoms, 3×3×3 k-mesh, light settings): from 7.2 min (bands at 9 k-points) to 9.8 min (bands at 12 k-points) on 32 vCPUs (AMD EPYC), summing to 43 min.", "BoltzTraP2, band interpolation and Boltzmann transport (10 atoms, 7 bands, 580 irreducible k-points): 22 s on 4 vCPUs (AMD EPYC).", "BoltzTraP2, band interpolation and search for valleys (10 atoms, 7 bands, 580 irreducible k-points): 19 s on 4 vCPUs (AMD EPYC).", "Together these used 25 vCPU-hours."]}}